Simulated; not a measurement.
{"formula": "Ca3Al3SbSi2O14", "space_group": "P321", "property": "pair of antisites", "of": {"defect": "Al and Si on each other's sites", "charge": 0}, "method": {"name": "r²SCAN supercell, relaxed in a fixed cell", "program": "dft", "known_error": "It wasn't checked against measurement; in our tests larger cells changed it by up to 0.52 eV, and may change it by more where the two atoms aren't neighbours or leave their sites."}, "notes": ["Two nearby atoms of unlike elements, from among Al, Ca, Sb and Si, were exchanged in a supercell of 138 atoms that repeats every 12.7 Å, and all atoms were relaxed in the fixed cell.", "Only the neutral defect was calculated, though in a crystal with a gap a charged one may cost less.", "The values leave out spin–orbit coupling.", "The remaining notes are on the crystal's structure and ground state.", "The gap in r²SCAN is typically 20 to 30% too narrow, by our tests."], "values": {"energy_to_exchange_two_nearby_atoms_eV": 1.09}, "structure": {"cell": {"a": 8.019, "c": 4.92}, "sites": [["Ca", "3e", 0.4254, 0, 0], ["Al", "3f", 0.7441, 0, 0.5], ["Sb", "1a", 0, 0, 0], ["Si", "2d", "1/3", "2/3", 0.4586], ["O", "2d", "1/3", "2/3", 0.7836], ["O", "6g", 0.0928, 0.227, 0.7608], ["O", "6g", 0.1562, 0.6849, 0.323]], "relaxed_in": "r²SCAN", "starting_structure": "a calculated one from the Materials Cloud three-dimensional crystals database, as copied in the data set Massive Atomic Diversity"}, "ground_state": {"method": "r²SCAN", "program": "dft", "energy_above_hull_meV_per_atom": 3, "magnetic_order": "none"}, "notes_on_the_results": {"notes": ["The cheapest pair is Al–Si (3.04 Å), whose exchange takes 1.09 eV.", "The mean distance to the atoms that were nearest to each site goes from 1.77 to 1.64 Å with Si on Al's site (4 O) and from 1.63 to 1.75 Å with Al on Si's site (4 O).", "The crystal's gap in r²SCAN is 4.89 eV, and the swap leaves no level deep in it, and no free electrons or holes. Its filled levels lie up to about 0.2 eV above the valence band.", "A learned potential (PET-OMat) gave DFT its first guesses, and found no other low minimum by pushing the atoms around this pair, leaving aside any in which it goes back. Also relaxed: Al–Sb (3.20 Å), 0.75 eV higher. Further pairs were relaxed only with that potential, which puts Sb–Si (5.34 Å), Sb–Si (5.15 Å), Al–Ca (3.55 Å) and 4 more higher, though it can misrank them."]}, "run_times": {"this_property": ["The learned potential PET-OMat, relaxations of a supercell with an antisite pair (138 atoms, 9 defect positions): 6.9 min on 16 vCPUs (AMD EPYC).", "r²SCAN relaxation in a fixed cell, 3 runs (138 atoms, 4 k-points): from 38 s to 56 s (both of those: 5 steps) on 16 vCPUs (AMD EPYC), summing to 2.3 min.", "r²SCAN single point, 5 runs (138 atoms): from 42 s (4 k-points, spin-polarised) to 86 s (16 k-points) on 16 vCPUs (AMD EPYC), summing to 4.6 min.", "r²SCAN single point, 2 runs (23 atoms): 10 s (24 k-points) and 21 s (96 k-points) on 4 vCPUs (AMD EPYC).", "Together these used 3.7 vCPU-hours.", "Its runs, timed or not, include those on the perfect crystal."]}}